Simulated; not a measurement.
{"formula": "NiSO4", "space_group": "P2_1/m", "property": "electric field gradients and quadrupole couplings", "method": {"name": "r²SCAN+U+rVV10 (U = 2.4 eV on Ni)", "program": "our DFT code", "known_error": "In our tests on 74 crystals, none a known magnet or with a U, 83 quadrupole couplings lay typically 10% from the measured ones, but small ones can be far off, and in four salts with nearly degenerate d orbitals Fe's Mössbauer splittings were mostly 1.6 to 3 times too large."}, "notes": ["The gradients are for atoms at rest. Vzz is the tensor's principal value of largest size. A coupling is the size of eQVzz/h, for the isotope's tabulated quadrupole moment Q (Stone, IAEA, INDC(NDS)-0833, 2021). A site's number counts its element's sites in the structure's order.", "The gradient at Ni is less sure than the known error says. In our repeats of gradients over 0.3 × 10²¹ V/m² that passed our other checks, our DFT code's and VASP's sizes differed by over a quarter at 17 of 48 sites of Ni and 12 of 44 of Ir, against 4% of all others.", "The gradients are those of the magnetic state, whose order, uneven filling of the orbitals or slight distortion can give a site a gradient or an asymmetry that the structure's symmetry forbids. Where it makes a site's atoms differ, the largest is given. An NQR line leaves out the hyperfine field of that order, which would split it.", "The remaining notes are on the crystal's structure and ground state.", "In our tests on oxides of divalent Mn or Ni, the gap in r²SCAN with a U was mostly too narrow, by up to 1.8 eV.", "r²SCAN+U+rVV10 can choose the wrong magnetic order, or give one to a crystal that really has none."], "caution": "Some of these results are doubtful; see the notes after them.", "structure": {"cell": {"a": 4.548, "b": 6.551, "c": 4.669, "beta": 99.59}, "sites": [["Ni", "2a", 0, 0, 0], ["S", "2e", 0.3856, 0.25, 0.8233], ["O", "2e", 0.2809, 0.25, 0.1184], ["O", "2e", 0.718, 0.25, 0.857], ["O", "4f", 0.2638, 0.0602, 0.6845]], "relaxed_in": "r²SCAN+U+rVV10 (U = 2.4 eV on Ni)", "starting_structure": "a calculated one from the Open Quantum Materials Database"}, "values": {"sites": {"Ni": {"Vzz_1e21_V_per_m2": 2.22, "asymmetry": 0.46, "isotope": "61Ni", "quadrupole_coupling_size_MHz": 8.68, "highest_NQR_line_MHz": 4.49}, "S": {"Vzz_1e21_V_per_m2": -2.84, "asymmetry": 0.88, "isotope": "33S", "quadrupole_coupling_size_MHz": 4.76, "highest_NQR_line_MHz": 2.67}, "O1": {"Vzz_1e21_V_per_m2": 12.6, "asymmetry": 0.26, "Vzz_axis": "towards a neighbouring S", "isotope": "17O", "quadrupole_coupling_size_MHz": 7.82, "highest_NQR_line_MHz": 2.32}, "O2": {"Vzz_1e21_V_per_m2": 13.7, "asymmetry": 0.35, "Vzz_axis": "towards a neighbouring S", "isotope": "17O", "quadrupole_coupling_size_MHz": 8.48, "highest_NQR_line_MHz": 2.49}, "O3": {"Vzz_1e21_V_per_m2": 12.7, "asymmetry": 0.3, "Vzz_axis": "towards a neighbouring S", "isotope": "17O", "quadrupole_coupling_size_MHz": 7.86, "highest_NQR_line_MHz": 2.32}}}, "ground_state": {"method": "r²SCAN+U+rVV10", "program": "our DFT code", "energy_above_hull_meV_per_atom": 122, "magnetic_order": "antiferromagnetic"}, "notes_on_the_results": {"notes": ["By Löwdin's projections, O1's p orbital along the axis of Vzz holds 1.45 electrons, and the two across it 1.78 each on average; O2's p orbital along the axis of Vzz holds 1.46 electrons, and the two across it 1.80 each on average; O3's p orbital along the axis of Vzz holds 1.45 electrons, and the two across it 1.76 each on average. These counts move charge from anions to cations, so they compare only between sites with like neighbours, and to about 0.03 electron. In our tests such counts followed large changes of a gradient, but not always those of about 10%.", "Where the asymmetry is near 1, Vzz's sign and axis say little.", "The remaining notes are on the crystal's structure and ground state.", "The crystal lies 122 meV per atom above another structure of this formula, a measured one (COD 2310561) in space group Cmcm."]}, "run_times": {"this_property": ["Our DFT code, r²SCAN+U+rVV10 single point with electric field gradients (12 atoms, 288 k-points, spin-polarised): 34 s on 16 vCPUs (AMD EPYC).", "Our DFT code, r²SCAN+U+rVV10 single point (12 atoms, 288 k-points, spin-polarised): 42 s on 16 vCPUs (AMD EPYC).", "Together these used 20 vCPU-minutes."]}}